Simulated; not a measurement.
{"series": "Ions by the loss of X from Co(chd)X, in the gas", "what_changes": "the ligand X", "about": "These values are gathered from the members' own records, and the series may have further members that aren't given here. A pair of members is compared in the methods that have both. The methods disagree on it if two put it in opposite orders, each by more than any stated margin, and it's otherwise too close to tell if one is within that margin. Signs are counted likewise. A percentage is null where the mean size is within the margin. Agreement between methods doesn't show that they're right.", "quantities": [{"quantity": "the threshold at 0 K of dissociative attachment, with the electron on what is lost, in eV", "methods_and_checks": ["A threshold is the least energy that an electron has to bring for the parts at rest, with no barrier or resonance calculated, and a negative one means that the step gives out energy. Single points in PySCF, in a triple-zeta basis with diffuse functions (quadruple zeta for CCSD(T)), on ωB97X-D3(BJ) structures, with a shared spin–orbit shift and, unless the value is vertical, zero-point energy. A member may never have been made. Each ion has the lowest form that any start reached. Other isomers weren't searched for, and may lie lower. Thresholds of attachment aren't checked against measurements."], "members": [{"member": "e⁻ + CoCp(chd) → Co(chd) + Cp⁻ (X = Cp)", "note": "The methods disagree on the spin of Co(chd): the doublet is lower in B2GP-PLYP-D3(BJ), by up to 0.10 eV. The relaxed Co(chd) is taken as the quartet in every method. The double hybrid lies 1.26 eV outside the other functionals' range for this value. Either side may be wrong, as where one determinant describes a species badly. Its own record has more doubts.", "ωB97M-V": 2.41, "PBE0-D3(BJ)": 2.27, "r²SCAN-D4": 2.83, "B2GP-PLYP-D3(BJ)": 4.09}, {"member": "e⁻ + Co(MeCp)(chd) → Co(chd) + MeCp⁻ (X = MeCp, methylcyclopentadienyl)", "note": "The methods disagree on the spin of Co(chd): the doublet is lower in B2GP-PLYP-D3(BJ), by up to 0.10 eV. The relaxed Co(chd) is taken as the quartet in every method. The double hybrid lies 1.30 eV outside the other functionals' range for this value. Either side may be wrong, as where one determinant describes a species badly. Its own record has more doubts.", "ωB97M-V": 2.57, "PBE0-D3(BJ)": 2.42, "r²SCAN-D4": 2.99, "B2GP-PLYP-D3(BJ)": 4.29}, {"member": "e⁻ + CoH(chd) → Co(chd) + H⁻ (X = H)", "note": "The methods disagree on the spin of Co(chd): the doublet is lower in B2GP-PLYP-D3(BJ), by up to 0.10 eV. The relaxed Co(chd) is taken as the quartet in every method. In the reference determinant of CCSD(T), CoH(chd) is a mixture of spins (⟨S²⟩ is 2.37, against 2.00 for a pure triplet), which makes CCSD(T) and B2GP-PLYP-D3(BJ) less sure. Its own record has more doubts.", "ωB97M-V": 2.49, "PBE0-D3(BJ)": 2.43, "r²SCAN-D4": 2.44, "B2GP-PLYP-D3(BJ)": 2.59, "CCSD(T)": 2.42}, {"member": "e⁻ + Co(NH2)(chd) → Co(chd) + NH2⁻ (X = NH2, amido)", "note": "The methods disagree on the spin of Co(NH2)(chd): the singlet is lower in B2GP-PLYP-D3(BJ), by up to 0.81 eV. The relaxed Co(NH2)(chd) is taken as the triplet in every method. The methods disagree on the spin of Co(chd): the doublet is lower in B2GP-PLYP-D3(BJ), by up to 0.10 eV. The relaxed Co(chd) is taken as the quartet in every method. Its own record has more doubts.", "ωB97M-V": 2.94, "PBE0-D3(BJ)": 2.88, "r²SCAN-D4": 2.95, "B2GP-PLYP-D3(BJ)": 2.88, "CCSD(T)": 2.89}], "agreement": {"margin": 0.05, "all methods": {"on_each_member's_sign": {"agree": 4, "disagree": 0}, "on_each_pair's_order": {"agree": 2, "disagree": 3, "too_close_to_tell": 1}}, "PBE0-D3(BJ) against ωB97M-V": {"on_each_member's_sign": {"agree": 4, "disagree": 0}, "on_each_pair's_order": {"agree": 5, "disagree": 0, "too_close_to_tell": 1}, "mean_difference": -0.103, "mean_absolute_difference_as_percent_of_the_mean_size": 3.9, "mean_absolute_difference_in_changes_between_members_as_percent_of_their_mean_size": 21.0}, "r²SCAN-D4 against ωB97M-V": {"on_each_member's_sign": {"agree": 4, "disagree": 0}, "on_each_pair's_order": {"agree": 4, "disagree": 1, "too_close_to_tell": 1}, "mean_difference": 0.2, "mean_absolute_difference_as_percent_of_the_mean_size": 8.6, "mean_absolute_difference_in_changes_between_members_as_percent_of_their_mean_size": 109.0}, "B2GP-PLYP-D3(BJ) against ωB97M-V": {"on_each_member's_sign": {"agree": 4, "disagree": 0}, "on_each_pair's_order": {"agree": 3, "disagree": 3}, "mean_difference": 0.86, "mean_absolute_difference_as_percent_of_the_mean_size": 34.2, "mean_absolute_difference_in_changes_between_members_as_percent_of_their_mean_size": 414.4}, "CCSD(T) against ωB97M-V": {"on_each_member's_sign": {"agree": 2, "disagree": 0}, "on_each_pair's_order": {"agree": 1, "disagree": 0}, "mean_difference": -0.06, "mean_absolute_difference_as_percent_of_the_mean_size": 2.2, "mean_absolute_difference_in_changes_between_members_as_percent_of_their_mean_size": 4.4}}}, {"quantity": "the threshold at 0 K of dissociative ionisation, in eV", "methods_and_checks": ["A threshold is the least energy that an electron has to bring for the parts at rest, with no barrier or resonance calculated, and a negative one means that the step gives out energy. Single points in PySCF, in a triple-zeta basis with diffuse functions (quadruple zeta for CCSD(T)), on ωB97X-D3(BJ) structures, with a shared spin–orbit shift and, unless the value is vertical, zero-point energy. A member may never have been made. Each ion has the lowest form that any start reached. Other isomers weren't searched for, and may lie lower. The check that follows covers only the members that are marked as within it. On 16 measured thresholds of dissociative ionisation (of halomethanes, three hydrides and three carbonyls), ωB97M-V is off by a mean of 0.25 eV (2.1%), which passes the limit of 3% that was set beforehand, as do its trends."], "members": [{"member": "e⁻ + CoCp(chd) → Co(chd)⁺ + Cp + 2 e⁻ (X = Cp)", "ωB97M-V": 9.72, "PBE0-D3(BJ)": 9.81, "r²SCAN-D4": 10.54, "B2GP-PLYP-D3(BJ)": 11.08}, {"member": "e⁻ + Co(MeCp)(chd) → Co(chd)⁺ + MeCp + 2 e⁻ (X = MeCp, methylcyclopentadienyl)", "ωB97M-V": 9.7, "PBE0-D3(BJ)": 9.77, "r²SCAN-D4": 10.51, "B2GP-PLYP-D3(BJ)": 11.09}, {"member": "e⁻ + CoH(chd) → Co(chd)⁺ + H + 2 e⁻ (X = H)", "note": "In the reference determinant of CCSD(T), CoH(chd) is a mixture of spins (⟨S²⟩ is 2.37, against 2.00 for a pure triplet), which makes CCSD(T) and B2GP-PLYP-D3(BJ) less sure.", "ωB97M-V": 8.78, "PBE0-D3(BJ)": 8.82, "r²SCAN-D4": 9.15, "B2GP-PLYP-D3(BJ)": 8.25, "CCSD(T)": 8.93}, {"member": "e⁻ + Co(NH2)(chd) → Co(chd)⁺ + NH2 + 2 e⁻ (X = NH2, amido)", "note": "The methods disagree on the spin of Co(NH2)(chd): the singlet is lower in B2GP-PLYP-D3(BJ), by up to 0.81 eV. The relaxed Co(NH2)(chd) is taken as the triplet in every method. In the reference determinant of CCSD(T), Co(NH2)(chd) is a mixture of spins (⟨S²⟩ is 2.44, against 2.00 for a pure triplet), which makes CCSD(T) and B2GP-PLYP-D3(BJ) less sure.", "ωB97M-V": 9.14, "PBE0-D3(BJ)": 9.23, "r²SCAN-D4": 9.5, "B2GP-PLYP-D3(BJ)": 8.67, "CCSD(T)": 9.4}], "agreement": {"margin": 0.05, "all methods": {"on_each_member's_sign": {"agree": 4, "disagree": 0}, "on_each_pair's_order": {"agree": 5, "disagree": 0, "too_close_to_tell": 1}}, "PBE0-D3(BJ) against ωB97M-V": {"on_each_member's_sign": {"agree": 4, "disagree": 0}, "on_each_pair's_order": {"agree": 5, "disagree": 0, "too_close_to_tell": 1}, "mean_difference": 0.0725, "mean_absolute_difference_as_percent_of_the_mean_size": 0.8, "mean_absolute_difference_in_changes_between_members_as_percent_of_their_mean_size": 5.0}, "r²SCAN-D4 against ωB97M-V": {"on_each_member's_sign": {"agree": 4, "disagree": 0}, "on_each_pair's_order": {"agree": 5, "disagree": 0, "too_close_to_tell": 1}, "mean_difference": 0.59, "mean_absolute_difference_as_percent_of_the_mean_size": 6.3, "mean_absolute_difference_in_changes_between_members_as_percent_of_their_mean_size": 53.8}, "B2GP-PLYP-D3(BJ) against ωB97M-V": {"on_each_member's_sign": {"agree": 4, "disagree": 0}, "on_each_pair's_order": {"agree": 5, "disagree": 0, "too_close_to_tell": 1}, "mean_difference": 0.438, "mean_absolute_difference_as_percent_of_the_mean_size": 10.0, "mean_absolute_difference_in_changes_between_members_as_percent_of_their_mean_size": 224.6}, "CCSD(T) against ωB97M-V": {"on_each_member's_sign": {"agree": 2, "disagree": 0}, "on_each_pair's_order": {"agree": 1, "disagree": 0}, "mean_difference": 0.205, "mean_absolute_difference_as_percent_of_the_mean_size": 2.3, "mean_absolute_difference_in_changes_between_members_as_percent_of_their_mean_size": 30.6}}}, {"quantity": "the threshold at 0 K of dissociative attachment, with the electron on what remains, in eV", "methods_and_checks": ["A threshold is the least energy that an electron has to bring for the parts at rest, with no barrier or resonance calculated, and a negative one means that the step gives out energy. Single points in PySCF, in a triple-zeta basis with diffuse functions (quadruple zeta for CCSD(T)), on ωB97X-D3(BJ) structures, with a shared spin–orbit shift and, unless the value is vertical, zero-point energy. A member may never have been made. Each ion has the lowest form that any start reached. Other isomers weren't searched for, and may lie lower. Thresholds of attachment aren't checked against measurements."], "members": [{"member": "e⁻ + CoCp(chd) → Co(chd)⁻ + Cp (X = Cp)", "note": "The methods disagree on the spin of Co(chd)⁻: the triplet is lower in ωB97M-V, by up to 0.06 eV. The relaxed Co(chd)⁻ is taken as the quintet in every method. The double hybrid lies 1.27 eV outside the other functionals' range for this value. Either side may be wrong, as where one determinant describes a species badly.", "ωB97M-V": 3.7, "PBE0-D3(BJ)": 3.49, "r²SCAN-D4": 4.01, "B2GP-PLYP-D3(BJ)": 5.28}, {"member": "e⁻ + Co(MeCp)(chd) → Co(chd)⁻ + MeCp (X = MeCp, methylcyclopentadienyl)", "note": "The methods disagree on the spin of Co(chd)⁻: the triplet is lower in ωB97M-V, by up to 0.06 eV. The relaxed Co(chd)⁻ is taken as the quintet in every method. The double hybrid lies 1.31 eV outside the other functionals' range for this value. Either side may be wrong, as where one determinant describes a species badly.", "ωB97M-V": 3.68, "PBE0-D3(BJ)": 3.45, "r²SCAN-D4": 3.98, "B2GP-PLYP-D3(BJ)": 5.29}, {"member": "e⁻ + CoH(chd) → Co(chd)⁻ + H (X = H)", "note": "The methods disagree on the spin of Co(chd)⁻: the triplet is lower in ωB97M-V, by up to 0.06 eV. The relaxed Co(chd)⁻ is taken as the quintet in every method. In the reference determinant of CCSD(T), CoH(chd) is a mixture of spins (⟨S²⟩ is 2.37, against 2.00 for a pure triplet), which makes CCSD(T) and B2GP-PLYP-D3(BJ) less sure.", "ωB97M-V": 2.76, "PBE0-D3(BJ)": 2.5, "r²SCAN-D4": 2.61, "B2GP-PLYP-D3(BJ)": 2.44, "CCSD(T)": 2.57}, {"member": "e⁻ + Co(NH2)(chd) → Co(chd)⁻ + NH2 (X = NH2, amido)", "note": "The methods disagree on the spin of Co(NH2)(chd): the singlet is lower in B2GP-PLYP-D3(BJ), by up to 0.81 eV. The relaxed Co(NH2)(chd) is taken as the triplet in every method. The methods disagree on the spin of Co(chd)⁻: the triplet is lower in ωB97M-V, by up to 0.06 eV. The relaxed Co(chd)⁻ is taken as the quintet in every method. Its own record has more doubts.", "ωB97M-V": 3.12, "PBE0-D3(BJ)": 2.91, "r²SCAN-D4": 2.97, "B2GP-PLYP-D3(BJ)": 2.87, "CCSD(T)": 3.04}], "agreement": {"margin": 0.05, "all methods": {"on_each_member's_sign": {"agree": 4, "disagree": 0}, "on_each_pair's_order": {"agree": 5, "disagree": 0, "too_close_to_tell": 1}}, "PBE0-D3(BJ) against ωB97M-V": {"on_each_member's_sign": {"agree": 4, "disagree": 0}, "on_each_pair's_order": {"agree": 5, "disagree": 0, "too_close_to_tell": 1}, "mean_difference": -0.227, "mean_absolute_difference_as_percent_of_the_mean_size": 6.9, "mean_absolute_difference_in_changes_between_members_as_percent_of_their_mean_size": 5.0}, "r²SCAN-D4 against ωB97M-V": {"on_each_member's_sign": {"agree": 4, "disagree": 0}, "on_each_pair's_order": {"agree": 5, "disagree": 0, "too_close_to_tell": 1}, "mean_difference": 0.0775, "mean_absolute_difference_as_percent_of_the_mean_size": 6.9, "mean_absolute_difference_in_changes_between_members_as_percent_of_their_mean_size": 54.1}, "B2GP-PLYP-D3(BJ) against ωB97M-V": {"on_each_member's_sign": {"agree": 4, "disagree": 0}, "on_each_pair's_order": {"agree": 5, "disagree": 0, "too_close_to_tell": 1}, "mean_difference": 0.655, "mean_absolute_difference_as_percent_of_the_mean_size": 28.4, "mean_absolute_difference_in_changes_between_members_as_percent_of_their_mean_size": 225.4}, "CCSD(T) against ωB97M-V": {"on_each_member's_sign": {"agree": 2, "disagree": 0}, "on_each_pair's_order": {"agree": 1, "disagree": 0}, "mean_difference": -0.135, "mean_absolute_difference_as_percent_of_the_mean_size": 4.6, "mean_absolute_difference_in_changes_between_members_as_percent_of_their_mean_size": 30.6}}}]}